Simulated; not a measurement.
{"formula": "SiAsS3", "space_group": "C2/m", "property": "Seebeck coefficient against doping and temperature", "of": {"carriers": "electrons"}, "method": {"name": "Boltzmann equation at a constant relaxation time, on HSE06's bands with spin–orbit coupling, as our own script fitted them to its levels and r²SCAN's", "program": "The DFT code and BoltzTraP2 26.3.1", "known_error": "In our only tests with gaps over 1 eV in r²SCAN, on three oxides and TiCoSb, whose gaps reach 2.2 eV, it fell short of all 14 measured coefficients, typically by a third. Our checks add no k-points between the lines that a note describes, so a value can occasionally be off by several times what they show, above all where many bands cross near an edge, as in a supercell."}, "notes": ["Each mass is that of one parabolic band with as many electrons and the same conductivity or Seebeck coefficient.", "The values without an axis are for grains of all orientations side by side. In so low a symmetry the axes are the conductivity's principal ones, which are found anew at each doping and temperature.", "While one sign of carrier conducts, the coefficient depends on how the relaxation time changes with energy, and not on its length. The second set of values has scattering in proportion to the density of states, which in doped crystals missed measurements by more, nearly always falling short, and sometimes had the wrong sign.", "Doping only moves the Fermi level in the static crystal's bands, which is crude at 10²¹ per cm³. Phonon drag and polarons are left out, and whether the crystal can be so doped or so heated isn't calculated.", "The remaining notes are on the crystal's structure and ground state.", "The gap in r²SCAN+rVV10 is typically 20 to 30% too narrow, by our tests."], "caution": "Some of these results are doubtful; see the notes after them.", "structure": {"cell": {"a": 13.518, "b": 3.459, "c": 9.608, "beta": 96.92}, "sites": [["Si", "4i", 0.0934, 0, 0.3086], ["As", "4i", 0.4088, 0, 0.0438], ["S", "4i", 0.0616, 0, 0.7626], ["S", "4i", 0.1726, 0, 0.1316], ["S", "4i", 0.3669, 0, 0.5594]], "relaxed_in": "r²SCAN+rVV10", "starting_structure": "a calculated one from the Alexandria database"}, "values": {"net_doping_per_cm3": [1e+18, 1e+19, 1e+20, 1e+21], "seebeck_coefficient_microvolt_per_K": {"300 K": [-547, -352, -179, -57], "600 K": [-662, -465, -273, -117], "900 K": [-737, -539, -344, -171]}, "seebeck_coefficient_with_scattering_by_density_of_states_microvolt_per_K": {"300 K": [-453, -260, -102, 10], "600 K": [-573, -375, -187, -30], "900 K": [-643, -445, -251, -77]}, "seebeck_coefficient_by_axis_microvolt_per_K": {"best conducting": {"300 K": [-550, -355, -178, -28], "600 K": [-643, -445, -250, -75], "900 K": [-696, -498, -301, -116]}, "second": {"300 K": [-541, -348, -190, -117], "600 K": [-729, -532, -345, -193], "900 K": [-828, -629, -434, -254]}, "third": {"300 K": [-521, -328, -172, -140], "600 K": [-729, -532, -348, -195], "900 K": [-804, -606, -410, -222]}}, "conductivity_over_relaxation_time_1e18_per_ohm_m_s": {"300 K": [0.033, 0.32, 3.0, 20], "600 K": [0.024, 0.24, 2.3, 17], "900 K": [0.017, 0.17, 1.7, 14]}, "conductivity_over_relaxation_time_by_axis_1e18_per_ohm_m_s": {"best conducting": {"300 K": [0.08, 0.79, 7.5, 43], "600 K": [0.056, 0.56, 5.3, 32], "900 K": [0.035, 0.35, 3.3, 23]}, "second": {"300 K": [0.011, 0.11, 0.96, 11], "600 K": [0.01, 0.1, 1.0, 11], "900 K": [0.011, 0.11, 1.1, 11]}, "third": {"300 K": [0.0073, 0.071, 0.57, 6.7], "600 K": [0.0063, 0.063, 0.62, 7.0], "900 K": [0.0064, 0.064, 0.64, 6.5]}}, "fermi_level_above_the_conduction_band_bottom_eV": {"300 K": [-0.09, -0.03, 0.04, 0.18], "600 K": [-0.26, -0.14, -0.02, 0.15], "900 K": [-0.47, -0.29, -0.11, 0.1]}, "conductivity_mass_in_electron_masses": {"300 K": [0.86, 0.87, 0.94, 1.4], "600 K": [1.2, 1.2, 1.2, 1.7], "900 K": [1.6, 1.6, 1.7, 2.1]}, "seebeck_mass_in_electron_masses": {"300 K": [1.5, 1.5, 1.7, 1.9], "600 K": [1.9, 1.9, 1.9, 2.2], "900 K": [2.2, 2.2, 2.2, 2.5]}, "highest_power_factor_over_relaxation_time_1e10_W_per_m_K2_s": {"300 K": 10, "600 K": 24, "900 K": 40}, "doping_at_that_power_factor_per_cm3": {"300 K": 2e+20, "600 K": 5e+20, "900 K": 1e+21}, "seebeck_coefficient_at_that_power_factor_microvolt_per_K": {"300 K": -142, "600 K": -151, "900 K": -171}, "gap_of_these_bands_eV": 2.36}, "ground_state": {"method": "r²SCAN+rVV10", "program": "dft", "energy_above_hull_meV_per_atom": 97, "magnetic_order": "none"}, "notes_on_the_results": {"notes": ["The bands are r²SCAN's, corrected by a fit to HSE06's own levels at 50 k-points. Near the edges the fit misses a point that is left out of it by about 6 meV, on average.", "The bands have a gap of 2.36 eV, against a gap of 1.90 eV in r²SCAN with spin–orbit coupling.", "Within 0.3 eV of their bottom, the conduction bands have minima at the zone-boundary point k = (0, 0, 0.5) (one valley), at a point near k = (0.99, 0.45, −0.5) (2 valleys, 0.16 eV higher), at a point near k = (0.01, 0.14, 0) (2 valleys, 0.24 eV higher) and at the zone-boundary point k = (0, 0, 0.5) (one valley, 0.26 eV higher). Here k is in the reciprocal axes of the conventional cell. Valleys with a barrier of under 15 meV between them count as one. Where two bands cross, the interpolation can make the crossing look like a valley.", "The sums count the calculated bands' states within 1.2 eV of the band edges, with BoltzTraP2's limit on the Fermi function's argument (fd._FD_XMAX) set to 60. For the second set, our script finds the mean squared velocity at each energy in bins of 0.005 meV, on up to eight randomly shifted k-meshes.", "BoltzTraP2 interpolated the bands from 1,817 k-points that symmetry leaves distinct, and misses further points near the edges by about 1 meV. The crystal's lattice planes lie up to 9.5 Å apart, so each k-point near a band edge was put on a line of 16 across the zone, at right angles to those planes. As a check, the sums were repeated with lines of half as many, and with a Fourier series that is smoother from one line to the next, each time with other random shifts. That changes the given tables of Seebeck coefficients and conductivities by 1% or less, with a coefficient's size taken as at least 86 μV/K and at most 500.", "The highest power factor is sought among the dopings of 10¹⁷ to 10²¹ per cm³ that give the coefficient the carriers' own sign, and leave the Fermi level within 0.5 eV of the gap. At 900 K it is still rising at one of those limits."]}, "run_times": {"this_property": ["r²SCAN single point, 2 runs (10 atoms): 8 s (60 k-points) and 20 s (180 k-points) on 4 vCPUs.", "r²SCAN single point with band energies (10 atoms, 60 k-points, bands at 89 k-points): 7 s on 16 vCPUs (AMD EPYC).", "r²SCAN single point with band energies, 3 runs (10 atoms, 60 k-points): from 10 s (bands at 30 k-points) to 18 s (bands at 59 k-points) on 4 vCPUs, summing to 39 s.", "r²SCAN+SOC single point with band energies, 8 runs (10 atoms, 60 k-points): from 8 s (bands at 9 k-points) to 29 s (bands at 120 k-points) on 16 vCPUs (AMD EPYC), summing to 2.5 min.", "Gaussian-process model of a hybrid's correction to the bands, 3 runs: 2 s each on 4 vCPUs (AMD EPYC), summing to 6 s.", "HSE06+SOC single point with band energies, 2 runs (10 atoms, 25 k-points, light settings): 56 s (bands at 18 k-points) and 90 s (bands at 23 k-points) on 16 vCPUs (AMD EPYC).", "r²SCAN+SOC single point with band energies, 8 runs (10 atoms, 60 k-points): from 50 s to 1.9 min (both of those: bands at 166 k-points) on 16 vCPUs (Intel Xeon), summing to 9.4 min.", "BoltzTraP2, band interpolation and Boltzmann transport, 3 runs (10 atoms, 8 bands): from 15 s (919 irreducible k-points) to 31 s (1,817 irreducible k-points) on 4 vCPUs (AMD EPYC), summing to 70 s.", "BoltzTraP2, band interpolation and search for valleys (10 atoms, 8 bands, 497 irreducible k-points): 5 s on 4 vCPUs (AMD EPYC).", "Together these used 4.0 vCPU-hours."]}}